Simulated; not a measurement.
{"formula": "Cs4BeSb2", "space_group": "R-3m", "property": "electric field gradients and quadrupole couplings", "method": {"name": "r²SCAN+rVV10", "program": "dft", "known_error": "In our tests on 74 crystals, 83 quadrupole couplings of various elements lay typically 10% from the measured ones, and within 25% four times in five, though small ones can be far off."}, "notes": ["The gradients are for atoms at rest. Vzz is the tensor's principal value of largest size. A coupling is the size of eQVzz/h, for the isotope's tabulated quadrupole moment Q (Stone, IAEA, INDC(NDS)-0833, 2021). A site's number counts its element's sites in the structure's order.", "Spin–orbit coupling is left out, which can move the gradients at and beside Sb. In our tests it moved some heavy elements' by next to nothing, and Bi's in Bi₂Se₃ by over half.", "The remaining notes are on the crystal's structure and ground state.", "The gap in r²SCAN+rVV10 is typically 20 to 30% too narrow, by our tests."], "values": {"sites": {"Cs1": {"Vzz_1e21_V_per_m2": 0.37, "asymmetry": 0.0, "isotope": "133Cs", "quadrupole_coupling_size_MHz": 0.031, "highest_NQR_line_MHz": 0.007}, "Cs2": {"Vzz_1e21_V_per_m2": 6.83, "asymmetry": 0.0, "isotope": "133Cs", "quadrupole_coupling_size_MHz": 0.566, "highest_NQR_line_MHz": 0.121}, "Be": {"Vzz_1e21_V_per_m2": -1.04, "asymmetry": 0.0, "isotope": "9Be", "quadrupole_coupling_size_MHz": 1.33, "highest_NQR_line_MHz": 0.667}, "Sb": {"Vzz_1e21_V_per_m2": -3.83, "asymmetry": 0.0, "Vzz_axis": "along c (towards a neighbouring Be)", "isotope": "121Sb", "quadrupole_coupling_size_MHz": 50.3, "highest_NQR_line_MHz": 15.1}}}, "structure": {"cell": {"a": 6.381, "c": 29.256}, "sites": [["Cs", "6c", 0, 0, 0.2077], ["Cs", "6c", 0, 0, 0.3634], ["Be", "3a", 0, 0, 0], ["Sb", "6c", 0, 0, 0.0775]], "relaxed_in": "r²SCAN+rVV10", "starting_structure": "a calculated one, made by putting other elements into a structure from the Materials Project or the Crystallography Open Database and relaxing it with the learned potential PET-OMat"}, "ground_state": {"method": "r²SCAN+rVV10", "program": "dft", "energy_above_hull_meV_per_atom": 4, "magnetic_order": "none"}, "notes_on_the_results": {"notes": ["By Löwdin's projections, Sb's p orbital along the axis of Vzz holds 1.23 electrons, and the two across it 1.31 each on average. These counts move charge from anions to cations, so they compare only between sites with like neighbours, and to about 0.03 electron. In our tests an imbalance of under 0.2 electron followed the gradient poorly."]}, "run_times": {"this_property": ["r²SCAN+rVV10 single point with electric field gradients (7 atoms, 108 k-points): 22 s on 4 vCPUs (Intel Xeon).", "r²SCAN+rVV10 single point (7 atoms, 108 k-points): 23 s on 4 vCPUs (Intel Xeon).", "Together these used 3.0 vCPU-minutes."]}}